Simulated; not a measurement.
{"formula": "CaYPd4In2", "space_group": "P-6m2", "property": "Bader charges", "method": {"name": "r²SCAN, with Bader's analysis of the density", "program": "our DFT code", "known_error": "In our tests on over 100 crystals, our DFT code's and VASP's mean charges of an element differed by 0.01 e in the median, and by about 0.3 e at most, in perchlorates, where our DFT code's match a calculation with all the electrons."}, "notes": ["A Bader charge is not an oxidation state: in a salt it's usually smaller, and in an alloy it also counts how the atoms share the space.", "Our own script averages the atoms' charges, and gives any maximum of the density on a bond between two like atoms of a non-metal or metalloid to those atoms.", "Electrons between the atoms, as in an electride, count as an atom's unless the density has a maximum there."], "values": {"mean_charges_e": {"Ca": 1.4, "Y": 1.78, "Pd": -0.94, "In": 0.3}, "mean_basin_volumes_Å3": {"Ca": 13.5, "Y": 15.4, "Pd": 22.9, "In": 21.4}}, "structure": {"cell": {"a": 4.587, "c": 8.969}, "sites": [["Ca", "1a", 0, 0, 0], ["Y", "1d", "1/3", "2/3", 0.5], ["Pd", "2g", 0, 0, 0.3377], ["Pd", "2h", "1/3", "2/3", 0.1735], ["In", "2i", "2/3", "1/3", 0.2503]], "relaxed_in": "r²SCAN", "starting_structure": "a calculated one from the Open Quantum Materials Database"}, "ground_state": {"method": "r²SCAN", "program": "our DFT code", "energy_above_hull_meV_per_atom": 11, "magnetic_order": "none"}, "run_times": {"this_property": ["Our DFT code, r²SCAN single point with Bader charges (8 atoms, 726 k-points): 32 s on 4 vCPUs (AMD EPYC)."]}}